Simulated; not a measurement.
{"formula": "SrMgSbF", "space_group": "P4/nmm", "property": "surface energy and band edges", "of": {"face": "(1 0 0)", "termination": "SrMgSbF, with SrMgSbF at 2.23 Å beneath it as cut"}, "method": {"name": "r²SCAN on a slab, with HSE06 for the band edges that are marked so", "program": "dft", "known_error": "In our tests on ten faces, ionisation energies were on average 0.4 eV off in HSE06 and 0.8 in r²SCAN, and up to 1.1 and 1.7 too low (MgO), and seven faces' affinities 0.3 and 0.4 eV off on average, and up to 0.9 and 1.2; the surface energy is untested."}, "notes": ["The band edges are the crystal's own, and leave out the face's states in the gap.", "The cut breaks 9.5 Sr–Sb (3.61 Å), 4.7 Mg–Sb (2.85 Å) and 4.7 Sr–F (2.54 Å) bonds per nm², besides 4.7 Mg–Mg (3.16 Å) contacts, for the two new faces together.", "The slab is bare and stoichiometric. A learned potential (PET-OMat) chose its cut and starting positions, from which r²SCAN relaxed it, with its middle held. A reconstruction may have been missed.", "The remaining notes are on the crystal's structure and ground state.", "The gap in r²SCAN is typically 20 to 30% too narrow, by our tests.", "With spin–orbit coupling a gap in r²SCAN is usually too narrow, so it needn't be nearer the real one than the gap without."], "values": {"surface_energy_J_per_m2": 0.68, "ionisation_energy_eV": 3.94, "electron_affinity_eV": 2.4, "ionisation_energy_hse06_eV": 4.08, "electron_affinity_hse06_eV": 2.39, "gap_at_face_eV": 1.12, "filled_surface_states_above_valence_top_eV": 0.42, "tensile_surface_stress_averaged_over_directions_N_per_m": -0.6, "outer_atoms_move_out_from_slab_middle_A": {"Sr": -0.37, "Mg": 0.06, "Sb": 0.12, "F": -0.42}}, "structure": {"origin_choice": 2, "cell": {"a": 4.467, "c": 9.442}, "sites": [["Sr", "2c", 0.25, 0.25, 0.3725], ["Mg", "2a", 0.75, 0.25, 0], ["Sb", "2c", 0.25, 0.25, 0.8121], ["F", "2b", 0.75, 0.25, 0.5]], "relaxed_in": "r²SCAN", "starting_structure": "a calculated one from the Alexandria database", "slab": {"atoms": 40, "thickness_A": 22.3, "surface_cell": {"a": 4.47, "b": 9.44, "gamma": 90.0}}}, "ground_state": {"method": "r²SCAN", "program": "dft", "energy_above_hull_meV_per_atom": 24, "magnetic_order": "none"}, "notes_on_the_results": {"notes": ["The values leave out spin–orbit coupling, which takes the crystal's gap from 1.54 to 1.37 eV, and can move both band edges."]}, "run_times": {"this_property": ["The learned potential PET-OMat, first guess at the structure, which DFT may not use (8 atoms): 9 s on 4 vCPUs (Intel Xeon).", "The learned potential PET-OMat, screening and relaxations of candidate slabs, 3 runs (at most 128 atoms): from 25 s (1 face) to 2.9 min (12 faces) on 16 vCPUs, summing to 3.9 min.", "r²SCAN relaxation in a fixed cell, 8 runs (8 k-points, cell with vacuum): from 15 s (24 atoms, 5 steps) to 39 s (40 atoms, 6 steps) on 16 vCPUs, summing to 3.6 min.", "r²SCAN single point, 5 runs (cell with vacuum): from 17 s (40 atoms, 15 k-points) to 25 s (48 atoms, 10 k-points) on 16 vCPUs (AMD EPYC), summing to 1.7 min.", "r²SCAN single point, 10 runs: from 7 s (8 atoms, 60 k-points) to 55 s (24 atoms, 10 k-points, cell with vacuum) on 4 vCPUs, summing to 4.9 min.", "r²SCAN single point with band energies, 4 runs (bands at 21 k-points, cell with vacuum): from 37 s (40 atoms, 15 k-points) to 64 s (48 atoms, 10 k-points) on 16 vCPUs (AMD EPYC), summing to 3.2 min.", "r²SCAN single point with band energies (8 atoms, 75 k-points, bands at 1 k-point): 7 s on 4 vCPUs (Intel Xeon).", "HSE06 single point with band energies (8 atoms, 75 k-points, bands at 3 k-points): 16 s on 16 vCPUs (Intel Xeon).", "HSE06 single point, 4 runs (cell with vacuum): from 27 s to 48 s (both of those: 24 atoms, 6 k-points) on 16 vCPUs, summing to 2.3 min.", "Together these used 4.3 vCPU-hours.", "These runs were for 4 cuts of its faces together."]}}